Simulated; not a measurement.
{"formula": "K2NaInF6", "space_group": "Fm-3m", "property": "effective masses", "method": {"name": "r²SCAN without spin–orbit coupling or phonons, as the bare bands' conductivity masses, averaged over each edge's carriers at 300 K", "program": "The DFT code and BoltzTraP2 26.3.1", "known_error": "We have no test on bands as narrow as its holes', whose masses depend strongly on the functional, and whose real carriers often hop as small polarons, while in our tests the electrons' masses of 12 semiconductors were 8% off HSE06's."}, "notes": ["The distance to the next band is the least at one k-point, among the states within 0.1 eV of the edge.", "The remaining notes are on the crystal's structure and ground state.", "A real form can lie above another if it is made at high pressure or temperature. DFT can also misrank two forms, as r²SCAN puts rutile above anatase, and hcp Co above bcc.", "The gap of a halide in r²SCAN is typically 25 to 35% too narrow, by our tests."], "structure": {"cell": {"a": 8.539}, "sites": [["K", "8c", 0.25, 0.25, 0.25], ["Na", "4a", 0, 0, 0], ["In", "4b", 0.5, 0.5, 0.5], ["F", "24e", 0.258, 0, 0]], "relaxed_in": "r²SCAN", "starting_structure": "a calculated one from the Materials Project"}, "values": {"electron_mass_mₑ": 0.61, "electron_density_of_states_mass_mₑ": 0.6, "effective_density_of_conduction_states_at_300_K_per_cm3": 1.2e+19, "conduction_bottom_at": "Γ", "distance_to_the_next_conduction_band_eV": 3.93, "hole_mass_mₑ": 11, "hole_density_of_states_mass_mₑ": 36, "effective_density_of_valence_states_at_300_K_per_cm3": 5.5e+21, "valence_top_at": "L", "distance_to_the_next_valence_band_eV": 0.0}, "ground_state": {"method": "r²SCAN", "program": "dft", "energy_above_hull_meV_per_atom": 10, "magnetic_order": "none"}, "notes_on_the_results": {"notes": ["Two bands meet at the valence top.", "The remaining notes are on the crystal's structure and ground state.", "The crystal lies 10 meV per atom above another structure of this formula, one from OQMD in space group P2_1/c."]}, "run_times": {"this_property": ["r²SCAN single point with band energies, 3 runs (10 atoms, 4×4×4 k-mesh): from 7 s (bands at 20 k-points) to 18 s (bands at 124 k-points) on 4 vCPUs (AMD EPYC), summing to 35 s.", "r²SCAN single point with band energies, 3 runs (10 atoms, 4×4×4 k-mesh): from 6 s (bands at 249 k-points) to 9 s (bands at 320 k-points) on 16 vCPUs (AMD EPYC), summing to 21 s.", "BoltzTraP2, band interpolation and Boltzmann transport (10 atoms, 10 bands, 373 irreducible k-points): 17 s on 4 vCPUs (Intel Xeon).", "Together these used 9.1 vCPU-minutes."]}}